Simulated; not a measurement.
{"formula": "Fe2Pt3Zn", "space_group": "P4/mmm", "property": "magnetic ground state among collinear orders", "method": {"name": "r²SCAN", "program": "dft", "known_error": "On metals of V to Ni other than oxides and halides in our tests, it told rightly whether a magnet has a net moment or is an antiferromagnet in 82 of 96, made strong magnets' net moments 14% too large on average, and gave moments to 13 of 22 that have no magnetic order. Its competing phases and elements may have used any of our builds. Put on one zero, their energies agreed within 0.13 meV per atom in nine of ten, but about one magnetic run in fifty ended in another state."}, "notes": ["The moments are spins alone, and a site's is that within a sphere whose radius is about 0.4 of its atom's shortest bond.", "A label such as Pt1 counts that element's sites, in the structure's order.", "The values with spin–orbit coupling rest on a further run, with no atom moved and the spins started along c. All the others leave it out.", "Moments that are too large can reverse the polarisation's sign, as they do in iron.", "r²SCAN puts the magnetic metals Cr, Fe and Co too low in energy beside many of their compounds, so one that has been made can seem unstable, most of all where that element is among its competing phases.", "In our tests r²SCAN made most magnetic metals' net moments too large, a few by over half. A weak moment can be several times too large, and even a large one may not be real."], "caution": "Some of these results are doubtful; see the notes after them.", "values": {"magnetic_order": "ferromagnetic", "kind_of_order_is_decided_in_this_method": true, "net_moment_μB_per_formula_unit": 7.31, "magnetisation_T": 1.01, "site_moments_μB": {"Fe": 3.33, "Pt1": 0.44, "Pt2": 0.23}, "spin_polarisation_at_fermi_level_percent": -46, "with_spin_orbit": {"sizes_of_spin_moments_μB": {"Fe": 3.33, "Pt": {"from": 0.23, "to": 0.44}}, "net_spin_moment_μB_per_formula_unit": 7.32}, "without_it_on_the_same_k_points": {"sizes_of_spin_moments_μB": {"Fe": 3.34, "Pt": {"from": 0.23, "to": 0.45}}, "net_spin_moment_μB_per_formula_unit": 7.34}, "list_of_orders": [{"order": "parallel spins", "energy_meV_per_magnetic_atom": 0}, {"order": "spins opposed in none of the Fe–Fe pairs at 2.77 Å, all at 3.66 Å and none at 7.26 Å", "energy_meV_per_magnetic_atom": 25}, {"order": "spins opposed in none of the Fe–Fe pairs at 2.77 Å, none at 3.66 Å and all at 7.26 Å", "energy_meV_per_magnetic_atom": 28}, {"order": "spins opposed in none of the Fe–Fe pairs at 2.77 Å, all at 3.66 Å and all at 7.26 Å", "energy_meV_per_magnetic_atom": 41}, {"order": "spins opposed in all of the Fe–Fe pairs at 2.77 Å, all at 3.66 Å and all at 7.26 Å", "energy_meV_per_magnetic_atom": 67}]}, "structure": {"cell": {"a": 2.773, "c": 10.923}, "sites": [["Fe", "2g", 0, 0, 0.1676], ["Pt", "1c", 0.5, 0.5, 0], ["Pt", "2h", 0.5, 0.5, 0.3335], ["Zn", "1b", 0, 0, 0.5]], "relaxed_in": "r²SCAN", "starting_structure": "a calculated one from the Alexandria database"}, "ground_state": {"method": "r²SCAN", "program": "dft", "energy_above_hull_meV_per_atom": 5}, "notes_on_the_results": {"notes": ["By their coarse meshes of k-points, the list's energies can be several meV off.", "The polarisation is averaged over about 0.1 eV, and is negative since it favours the minority spin.", "This is the lowest state found from 16 collinear starts. The list's distances and energies, per Fe, are from rougher runs with fewer k-points, on the structure relaxed from parallel spins. With the two compared states relaxed and with the full k-points, the best other state lies 24 meV per Fe higher. The list leaves out further states, from +83 up."]}}